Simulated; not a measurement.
{"formula": "Na2SnGeO5", "space_group": "P4/nmm", "property": "Bader charges", "method": {"name": "r²SCAN, with Bader's analysis of the density", "program": "our DFT code", "known_error": "In our tests on over 100 crystals, our DFT code's and VASP's mean charges of an element differed by 0.01 e in the median, and by about 0.3 e at most, in perchlorates, where our DFT code's match a calculation with all the electrons."}, "notes": ["A Bader charge is not an oxidation state: in a salt it's usually smaller, and in an alloy it also counts how the atoms share the space.", "Our own script averages the atoms' charges, and gives any maximum of the density on a bond between two like atoms of a non-metal or metalloid to those atoms.", "The values leave out spin–orbit coupling.", "The remaining notes are on the crystal's structure and ground state.", "The gap in r²SCAN is typically 20 to 30% too narrow, by our tests."], "values": {"mean_charges_e": {"Na": 0.88, "Sn": 2.47, "Ge": 2.47, "O": -1.34}, "mean_basin_volumes_Å3": {"Na": 8.2, "Sn": 12.0, "Ge": 7.7, "O": 16.3}}, "structure": {"origin_choice": 2, "cell": {"a": 6.686, "c": 5.274}, "sites": [["Na", "4d", 0, 0, 0], ["Sn", "2c", 0.25, 0.25, 0.4446], ["Ge", "2b", 0.75, 0.25, 0.5], ["O", "2c", 0.25, 0.25, 0.8099], ["O", "8i", 0.25, 0.5391, 0.3034]], "relaxed_in": "r²SCAN", "starting_structure": "a calculated one from the Open Quantum Materials Database"}, "ground_state": {"method": "r²SCAN", "program": "our DFT code", "energy_above_hull_meV_per_atom": 45, "magnetic_order": "none"}, "run_times": {"this_property": ["Our DFT code, r²SCAN single point with Bader charges (18 atoms, 160 k-points): 33 s on 4 vCPUs (Intel Xeon)."]}}